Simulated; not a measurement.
{"formula": "InGa4S7", "space_group": "Pmn2_1", "property": "effective masses", "method": {"name": "r²SCAN+rVV10 without spin–orbit coupling or phonons, as the bare bands' conductivity masses, averaged over each edge's carriers at 300 K", "program": "The DFT code and BoltzTraP2 26.3.1"}, "notes": ["A carrier's mass is the harmonic mean over directions.", "The distance to the next band is the least at one k-point, among the states within 0.1 eV of the edge.", "Spin–orbit coupling on its heavy atoms can change the masses markedly.", "The moments are held in their order, which a real crystal may have lost at 300 K. Another order, even of nearly the same energy, can halve or double a heavy mass.", "Values are capped at 50 mₑ. A heavier mass is only rough, and the interpolation's noise can make it far too light.", "The remaining notes are on the crystal's structure and ground state.", "r²SCAN+rVV10 can choose the wrong magnetic order, or give one to a crystal that really has none."], "caution": "Some of these results are doubtful; see the notes after them.", "values": {"electron_mass_mₑ": 3.6, "electron_masses_by_direction_mₑ": {"along a": 2.7, "along c": 3.9, "along b": 5.1}, "electron_density_of_states_mass_mₑ": 2.2, "effective_density_of_conduction_states_at_300_K_per_cm3": 8.4e+19, "distance_to_the_next_conduction_band_of_its_spin_eV": 0.0, "hole_mass_mₑ": 11, "hole_masses_by_direction_mₑ": {"along a": 5.2, "along c": 13, "along b": "over 50"}, "hole_density_of_states_mass_mₑ": 11, "effective_density_of_valence_states_at_300_K_per_cm3": 8.8e+20, "distance_to_the_next_valence_band_of_its_spin_eV": 0.0}, "structure": {"cell": {"a": 14.892, "b": 6.299, "c": 5.989}, "sites": [["In", "2a", 0, 0.0518, 0], ["Ga", "4b", 0.1234, 0.3447, 0.4802], ["Ga", "4b", 0.2442, 0.8215, 0.4873], ["S", "2a", 0, 0.1445, 0.5688], ["S", "4b", 0.1179, 0.6756, 0.6042], ["S", "4b", 0.1236, 0.3301, 0.0949], ["S", "4b", 0.2522, 0.1721, 0.5986]], "relaxed_in": "r²SCAN+rVV10", "starting_structure": "a calculated one from the Alexandria database"}, "ground_state": {"method": "r²SCAN+rVV10", "program": "dft", "energy_above_hull_meV_per_atom": 83, "magnetic_order": "antiferromagnetic"}, "notes_on_the_results": {"notes": ["Holes: 5.22 mₑ along a, 12.7 along c and 65 along b, with a harmonic mean of 10.5. Their density-of-states mass, with all bands and valleys, is 10.7 mₑ. At the edge's own wavevector, the next band of its spin lies 0.02 eV lower. Among the states within 0.1 eV of the edge, that vertical distance falls to zero.", "The magnetic cell is twice as large as the crystal's primitive cell. That folds the bands, so the next band can be the same one, brought from another wavevector.", "The remaining notes are on the crystal's structure and ground state.", "Where a spin is spread over several atoms, as here, the gap in r²SCAN+rVV10 was typically about half of HSE06's in our tests."], "on_the_method": {"known_error": "We have no test on magnets or on bands as narrow as its electrons' and holes', whose masses depend strongly on the functional, and whose real carriers often hop as small polarons."}}, "run_times": {"this_property": ["r²SCAN+rVV10 single point with band energies, 8 runs (48 atoms, 40 k-points, spin-polarised): from 52 s (bands at 1 k-point) to 19 min (bands at 160 k-points) on 16 vCPUs, summing to 49 min.", "BoltzTraP2, band interpolation and Boltzmann transport (48 atoms, 16 bands, 126 irreducible k-points): 4 s on 4 vCPUs (AMD EPYC).", "Together these used 13 vCPU-hours."]}}